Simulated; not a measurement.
{"formula": "KNa2AsBr6", "space_group": "R3", "property": "band gap", "method": {"name": "HSE06, without phonons or spin–orbit coupling, but for the values that name the coupling", "program": "dft"}, "notes": ["HSE06's band edges were sought on its k-mesh, at points where the ground state's bands lie at or near their edges, and where its own levels pointed to a narrower gap. So a place that symmetry doesn't fix is usually taken from those bands, and is only rough.", "The change that spin–orbit coupling makes to the gap is from HSE06 made self-consistent with it.", "Coordinates of k are in the reciprocal axes of the conventional cell."], "values": {"band_gap_eV": 4.07, "gap_type": "indirect, but nearly direct", "valence_top_at": "near k = (0.36, −0.35, 0.24)", "conduction_bottom_at": "zone-boundary point k = (0.5, 0, 0.5)", "least_direct_gap_eV": 4.09, "least_direct_gap_at": "zone-boundary point k = (0.5, 0, 0.5)", "band_gap_with_spin_orbit_eV": 3.92, "gap_type_with_spin_orbit": "direct", "valence_top_with_spin_orbit_at": "near k = (0.38, −0.15, 0.28)", "conduction_bottom_with_spin_orbit_at": "near k = (0.38, −0.15, 0.28)", "least_direct_gap_with_spin_orbit_eV": 3.92}, "structure": {"cell": {"a": 7.322, "c": 19.869}, "sites": [["K", "3a", 0, 0, 0], ["Na", "3a", 0, 0, 0.1895], ["Na", "3a", 0, 0, 0.7112], ["As", "3a", 0, 0, 0.5191], ["Br", "9b", 0.0296, 0.354, 0.1096], ["Br", "9b", 0.0708, 0.7063, 0.2662]], "relaxed_in": "r²SCAN+rVV10", "starting_structure": "a calculated one from the Alexandria database"}, "ground_state": {"method": "r²SCAN+rVV10", "program": "dft", "energy_above_hull_meV_per_atom": 57, "band_gap_eV": 3.49, "magnetic_order": "none"}, "notes_on_the_results": {"notes": ["At their nearest, the two edges' k-points lie 0.27 Å⁻¹ apart."], "on_the_method": {"known_error": "In our tests on ten ionic halides to which it gave 4 to 6 eV, HSE06 was 1.1 to 2.6 eV narrower than the measured band gap."}}, "run_times": {"this_property": ["HSE06 single point with band energies (10 atoms, 16 k-points, bands at 3 k-points): 12 s on 16 vCPUs (Intel Xeon).", "r²SCAN+SOC single point with band energies (10 atoms, 25 k-points, with a search for the band edges over many further k-points): 11 s on 16 vCPUs (Intel Xeon).", "HSE06+SOC single point with band energies (10 atoms, 16 k-points, bands at 4 k-points): 3.5 min on 16 vCPUs (Intel Xeon).", "r²SCAN single point, 2 runs (10 atoms): 10 s (50 k-points) and 31 s (5×5×5 k-mesh) on 4 vCPUs (Intel Xeon).", "r²SCAN single point with band energies, 2 runs (10 atoms, 50 k-points): 26 s (bands at 42 k-points) and 27 s (bands at 23 k-points) on 4 vCPUs (Intel Xeon).", "Together these used 68 vCPU-minutes."]}}